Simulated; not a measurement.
{"formula": "DyCoSi", "space_group": "Pnma", "property": "magnetic ground state among collinear orders", "method": {"name": "r²SCAN", "program": "our DFT code", "known_error": "On metals of V to Ni other than oxides and halides in our tests, it told rightly whether a magnet has a net moment or is an antiferromagnet in 82 of 96, made strong magnets' net moments 14% too large on average, and gave moments to 13 of 22 that have no magnetic order. Its competing phases and elements may have used one too. Put on one zero, their energies agreed within 0.13 meV per atom in nine of ten, but about one magnetic run in fifty ended in another state."}, "notes": ["The moments are spins alone, and a site's is that within a sphere whose radius is about 0.4 of its atom's shortest bond.", "A real form can lie above another if it is made at high pressure or temperature. DFT can also misrank two forms, as r²SCAN puts rutile above anatase, and hcp Co above bcc.", "Dy is calculated as trivalent, with its 4f electrons held in the core, so their moment and levels are left out. Its PAW file is pslibrary's, regenerated with an added f projector that was set by agreement with VASP.", "r²SCAN puts the magnetic metals Cr, Fe and Co too low in energy beside many of their compounds, so one that has been made can seem unstable, most of all where that element is among its competing phases.", "r²SCAN can give a metal moments that are too large, or that the real one lacks, and can choose the wrong order."], "caution": "Some of these results are doubtful; see the notes after them.", "values": {"magnetic_order_without_4f_moments": "antiferromagnetic", "kind_of_order_is_decided_in_this_method": true, "net_moment_without_4f_moments_μB_per_formula_unit": 0.0, "site_moments_without_4f_moments_μB": {"Co": [1.01, -1.01]}, "list_of_orders": [{"order": "the ground state's order (spins opposed in none of the Co–Co pairs at 3.09 Å, none at 4.22 Å, all at 4.23 Å and all at 4.25 Å)", "energy_meV_per_magnetic_atom": -48}, {"order": "spins opposed in half of the Co–Co pairs at 3.09 Å, all at 4.22 Å, half at 4.23 Å and all at 4.25 Å", "energy_meV_per_magnetic_atom": -26}, {"order": "spins opposed in half of the Co–Co pairs at 3.09 Å, all at 4.22 Å, half at 4.23 Å and none at 4.25 Å", "energy_meV_per_magnetic_atom": -21}, {"order": "spins opposed in all of the Co–Co pairs at 3.09 Å, none at 4.22 Å, all at 4.23 Å and none at 4.25 Å (0.7 μB on Co)", "energy_meV_per_magnetic_atom": -7.0}, {"order": "parallel spins (0.4 μB on Co)", "energy_meV_per_magnetic_atom": 0}]}, "structure": {"cell": {"a": 6.932, "b": 4.217, "c": 6.779}, "sites": [["Dy", "4c", 0.0233, 0.25, 0.1888], ["Co", "4c", 0.3516, 0.25, 0.9313], ["Si", "4c", 0.1927, 0.25, 0.6073]], "relaxed_in": "r²SCAN", "starting_structure": "a measured one from the Crystallography Open Database"}, "ground_state": {"method": "r²SCAN", "program": "our DFT code", "energy_above_hull_meV_per_atom": 42}, "notes_on_the_results": {"notes": ["By their coarse meshes of k-points, the list's energies can be several meV off.", "The crystal lies 42 meV per atom above another structure of this formula, one built by analogy with a form of TbCoSi, in space group P4/nmm.", "Spins are parallel out to 4.22 Å, and opposed in all of the Co–Co pairs at 4.23 Å and in all at 4.25 Å. The spins form (100) layers 1.4 to 2.1 Å apart, two up and two down.", "This is the lowest state found from 21 collinear starts. The list's distances and energies, per Co, are from rougher runs with fewer k-points, on one structure close to the final one. With the two compared states relaxed and with the full k-points, this state lies 31 meV per Co below parallel spins. The list leaves out further states, from +8.2 up."]}}